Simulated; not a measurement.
{"formula": "CaZnO2", "space_group": "P3_121", "property": "Seebeck coefficient against doping and temperature", "of": {"carriers": "electrons"}, "method": {"name": "Boltzmann equation at a constant relaxation time, on HSE06's bands with spin–orbit coupling, as our own script fitted them to its levels and r²SCAN's", "program": "The DFT code and BoltzTraP2 26.3.1", "known_error": "In our only tests with gaps over 1 eV in r²SCAN, on three oxides and TiCoSb, whose gaps reach 2.2 eV, it fell short of all 14 measured coefficients, typically by a third."}, "notes": ["BoltzTraP2 interpolated the bands from 109 k-points that symmetry leaves distinct, and misses further points near the edges by about 1 meV.", "Each mass is that of one parabolic band with as many electrons and the same conductivity or Seebeck coefficient.", "The values without an axis are for grains of all orientations side by side.", "While one sign of carrier conducts, the coefficient depends on how the relaxation time changes with energy, and not on its length. The second set of values has scattering in proportion to the density of states, which in doped crystals missed measurements by more, nearly always falling short, and sometimes had the wrong sign.", "The highest power factor is sought among the dopings of 10¹⁷ to 10²¹ per cm³ that give the coefficient the carriers' own sign, and leave the Fermi level within 0.5 eV of the gap.", "Doping only moves the Fermi level in the static crystal's bands, which is crude at 10²¹ per cm³. Phonon drag and polarons are left out, and whether the crystal can be so doped or so heated isn't calculated.", "The remaining notes are on the crystal's structure and ground state.", "The gap in r²SCAN is typically 20 to 30% too narrow, by our tests."], "caution": "Some of these results are doubtful; see the notes after them.", "values": {"net_doping_per_cm3": [1e+18, 1e+19, 1e+20, 1e+21], "seebeck_coefficient_microvolt_per_K": {"300 K": [-374, -187, -55, null], "600 K": [-464, -270, -104, null], "900 K": [-518, -322, -143, null]}, "seebeck_coefficient_with_scattering_by_density_of_states_microvolt_per_K": {"300 K": [-326, -146, -35, null], "600 K": [-416, -224, -71, null], "900 K": [-468, -273, -102, null]}, "seebeck_coefficient_by_axis_microvolt_per_K": {"a": {"300 K": [-374, -187, -55, null], "600 K": [-464, -270, -104, null], "900 K": [-518, -322, -143, null]}, "c": {"300 K": [-375, -187, -56, null], "600 K": [-464, -270, -104, null], "900 K": [-518, -321, -142, null]}}, "conductivity_over_relaxation_time_1e18_per_ohm_m_s": {"300 K": [0.07, 0.7, 6.6, null], "600 K": [0.068, 0.68, 6.6, null], "900 K": [0.067, 0.67, 6.5, null]}, "conductivity_over_relaxation_time_by_axis_1e18_per_ohm_m_s": {"a": {"300 K": [0.069, 0.69, 6.5, null], "600 K": [0.067, 0.67, 6.5, null], "900 K": [0.066, 0.65, 6.3, null]}, "c": {"300 K": [0.073, 0.72, 6.9, null], "600 K": [0.071, 0.71, 6.8, null], "900 K": [0.069, 0.69, 6.7, null]}}, "fermi_level_above_the_conduction_band_bottom_eV": {"300 K": [-0.05, 0.03, 0.19, null], "600 K": [-0.15, -0.02, 0.18, null], "900 K": [-0.27, -0.09, 0.16, null]}, "conductivity_mass_in_electron_masses": {"300 K": [0.4, 0.4, 0.42, null], "600 K": [0.41, 0.41, 0.43, null], "900 K": [0.42, 0.42, 0.44, null]}, "seebeck_mass_in_electron_masses": {"300 K": [0.4, 0.4, 0.4, null], "600 K": [0.4, 0.4, 0.41, null], "900 K": [0.4, 0.4, 0.41, null]}, "highest_power_factor_over_relaxation_time_1e10_W_per_m_K2_s": {"300 K": 2.6, "600 K": 7.3, "900 K": 13}, "doping_at_that_power_factor_per_cm3": {"300 K": 2e+19, "600 K": 6e+19, "900 K": 1e+20}, "seebeck_coefficient_at_that_power_factor_microvolt_per_K": {"300 K": -130, "600 K": -132, "900 K": -135}, "gap_of_these_bands_eV": 4.04}, "structure": {"cell": {"a": 5.466, "c": 6.373}, "sites": [["Ca", "3a", 0.355, 0, "1/3"], ["Zn", "3b", 0.395, 0, "5/6"], ["O", "6c", 0.0662, 0.6669, 0.9332]], "relaxed_in": "r²SCAN", "starting_structure": "a calculated one from the Alexandria database"}, "ground_state": {"method": "r²SCAN", "program": "dft", "energy_above_hull_meV_per_atom": 92, "magnetic_order": "none"}, "notes_on_the_results": {"notes": ["The bands are r²SCAN's, corrected by a fit to HSE06's own levels at 39 k-points. Near the edges the fit misses a point that is left out of it by about 4 meV, on average.", "The bands have a gap of 4.04 eV, against a gap of 2.91 eV in r²SCAN with spin–orbit coupling.", "Within 0.3 eV of their bottom, the conduction bands have minima at Γ (one valley).", "A null Seebeck coefficient at one doping is where the Fermi level would lie over 0.5 eV beyond the gap, which wasn't calculated.", "The remaining notes are on the crystal's structure and ground state.", "Another structure of this formula, one built by analogy with a form of SrZnO₂, in space group Pnma, lies 58 meV per atom below the crystal."]}, "run_times": {"this_property": ["r²SCAN+SOC single point with band energies, 4 runs (12 atoms, 72 k-points): from 12 s (bands at 7 k-points) to 74 s (bands at 70 k-points) on 16 vCPUs (Intel Xeon), summing to 2.0 min.", "r²SCAN+SOC single point with band energies (12 atoms, 72 k-points, bands at 3 k-points): 30 s on 4 vCPUs (Intel Xeon).", "Gaussian-process model of a hybrid's correction to the bands, 3 runs: 1 to 2 s each on 4 vCPUs (AMD EPYC), summing to 5 s.", "HSE06+SOC single point with band energies, 2 runs (12 atoms, 3×3×3 k-mesh, light settings): 4.0 min (bands at 18 k-points) and 4.4 min (bands at 14 k-points) on 16 vCPUs (Intel Xeon).", "BoltzTraP2, band interpolation and Boltzmann transport (12 atoms, 20 bands, 109 irreducible k-points): 8 s on 4 vCPUs (AMD EPYC).", "BoltzTraP2, band interpolation and search for valleys (12 atoms, 20 bands, 109 irreducible k-points): 3 s on 4 vCPUs (AMD EPYC).", "Together these used 2.8 vCPU-hours."]}}